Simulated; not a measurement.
{"material": "amorphous Si₉₁B₉ oxynitride with 90% N", "family": "silicate glasses and oxynitrides", "design": {"base": "Si", "second": "B", "second_percent": 9, "third": null, "third_percent": 0, "fourth": null, "fourth_percent": 0, "nitrogen": 90}, "nominal_atomic_percent": {"B": 3.83, "N": 51.67, "O": 5.74, "Si": 38.75}, "method": "The learned potential PET-MAD-S 1.6 cooled 6 melts of about 101 atoms (starting temperature 3900 to 4300 K) at 110 to 120 K/ps, with its pressure corrected to DFT's, to 45% of their starting temperature, and then to 300 K in a few ps. r²SCAN+rVV10 then relaxed each glass's atoms and volume at 0 K. Springs kept the hot anions from pairing. So fast a quench leaves more disorder than a real glass has, and the composition may really crystallise or unmix. VASP then calculated the cells in r²SCAN+rVV10 at one k-point, without spin. A cell counts as relaxed if no force is over 0.15 eV/Å. A learned potential proposes how the ions follow a strain or a field, and directions in which it slides are pinned. That can leave one cell's modulus a fifth too high. The moduli are Voigt's averages, an upper bound. Neighbours are counted within 1.32 times the cation's usual distance to its three nearest anions, and their means are over the cations. The mean bond length averages each kind of bond's median. The formation energy is from the elements' crystals and molecules, whose runs had their own cutoff and k-meshes, with no correction. The electrons' responses are plain r²SCAN's. The spectrum is VASP's, of independent electrons on a 2×2×2 mesh, with the empty bands raised by HSE06's shift. Tauc's line is fitted where α is 30,000 to 200,000 per cm, and no gap is given where it ends well below the cells' lowest transitions. The index is at 633 nm, from ε∞ in a finite field, with that spectrum's dispersion.", "check_against_measurements": {"summary": "Against measurements on dense films and bulk glasses of oxides and oxynitrides, this method's mean error, and its root-mean-square error in a change, were: density 1% low and 5% (45 cases); Young's modulus 18% low and 21% (29 cases); index 1% high and 3% (34 cases); dielectric constant κ 3% low and 37% (76 cases); Tauc gap 13% low and 23% (31 cases, and 1 with no value). Over amorphous materials of all sorts, they were 1% high and 2% for 50 bond lengths, and 1% high and 13% for 53 coordination numbers. No formation energy or thermal conductivity was compared.", "properties": {"density": {"bar": "met", "least_change_taken_as_resolved": "12%"}, "Young's modulus": {"bar": "missed, with an error in a change of 21% (23% among films), against a bar of 11% and 64% for predicting no change", "least_change_taken_as_resolved": "26%"}, "refractive index": {"bar": "missed, with an error in a change of 4.1% among films, against a bar of 3.5% and 19% for predicting no change", "least_change_taken_as_resolved": "7%"}, "dielectric constant κ": {"bar": "missed, with an error in a change of 37% (45% among films), against a bar of 15% and 90% for predicting no change", "least_change_taken_as_resolved": "57%"}, "Tauc gap": {"bar": "missed, with an error in a change of 23%, against a bar of 9% and 39% for predicting no change", "least_change_taken_as_resolved": "26%"}, "mean bond length": {"bar": "missed, with an error in a change of 2.7% among films, against a bar of 2% and 22% for predicting no change", "least_change_taken_as_resolved": "4%"}, "mean coordination number": {"bar": "missed, with an error in a change of 13% (15% among films), against a bar of 10% and 69% for predicting no change", "least_change_taken_as_resolved": "17%"}}}, "caution": "Some of these results are doubtful; see the notes after them.", "density_g_per_cm3": {"mean": 2.97, "standard_error": 0.043, "cells": 6}, "youngs_modulus_gpa": {"mean": 237.713, "standard_error": 9.097, "cells": 6}, "refractive_index": {"mean": 1.993, "standard_error": 0.017, "cells": 3}, "static_dielectric_constant": {"mean": 8.042, "standard_error": 0.199, "cells": 3}, "tauc_gap_ev": {"mean": 4.324, "standard_error": 0.09, "cells": 3}, "mean_coordination": {"mean": 3.938, "standard_error": 0.02, "cells": 6}, "mean_bond_length_angstrom": {"mean": 1.716, "standard_error": 0.002, "cells": 6}, "formation_energy_ev_per_atom": {"mean": -1.198, "standard_error": 0.015, "cells": 6}, "reuss_lower_bound_on_youngs_modulus_gpa": 230.64, "neighbours": {"B": {"N": {"number": 2.696, "median_distance_angstrom": 1.451}, "O": {"number": 0.174, "median_distance_angstrom": 1.397}}, "N": {"B": {"number": 0.198, "median_distance_angstrom": 1.451}, "Si": {"number": 2.818, "median_distance_angstrom": 1.742}}, "O": {"B": {"number": 0.114, "median_distance_angstrom": 1.397}, "Si": {"number": 1.943, "median_distance_angstrom": 1.641}}, "Si": {"N": {"number": 3.753, "median_distance_angstrom": 1.742}, "O": {"number": 0.289, "median_distance_angstrom": 1.641}}}, "spectrum": {"note": "Near and below the gap it includes the defect states that so fast a quench leaves.", "photon_energy_ev": [3.3, 3.8, 4.3, 4.8, 5.3, 5.8, 6.3, 6.8, 7.3], "epsilon_2": [0.033, 0.031, 0.046, 0.158, 0.384, 0.711, 1.145, 1.718, 2.211]}, "notes_on_the_results": {"known_limit": "Over the 6 cells of amorphous Si₉₁B₉ oxynitride with 90% N, 3 of the 23 B atoms have only two neighbours. The learned potential's fast quench often leaves such atoms, so boron's coordination here, and the properties that depend on it, needn't be a real glass's.", "remarks": ["Cell 4 gave no response to a field. Its gap in r²SCAN is under 0.25 eV, which is too narrow for a finite field.", "HSE06's highest filled and lowest empty levels at Γ, which may be a defect's, lie 4.26, 3.79, 4.38, 0.17 eV apart in the cells. It puts the six levels on each side of the gap 0.88 eV further apart, on average, than r²SCAN does.", "Tauc's line is fitted to the cells' mean r²SCAN spectrum of independent electrons, raised by that much, where α is 30,000 to 200,000 cm⁻¹. α first reaches 10,000 cm⁻¹ at 4.75 eV and 100,000 cm⁻¹ at 5.95 eV, in the mean spectrum without one cell whose r²SCAN gap is under 1 eV and under half of the widest cell's.", "The cells' own indices are 1.968, 1.987, 2.025, and those cells' mean density is 2.959 g/cm³."]}, "run_times": ["melt and quench on the learned potential PET-MAD-S 1.6 (with VASP's single points, to correct its pressure), 6 runs (99 to 103 atoms): 5,201 to 8,106 s each on 4 vCPUs (AMD EPYC).", "r²SCAN+rVV10 relaxation in VASP, 6 runs (99 to 103 atoms): 174 to 638 s each on 16 vCPUs (AMD EPYC, Intel Xeon).", "r²SCAN response to a field in VASP, 3 runs (101 atoms): 508 to 1,244 s each on 16 vCPUs (AMD EPYC).", "r²SCAN+rVV10 force constants in VASP, 3 runs (101 atoms): 414 to 963 s each on 16 vCPUs (AMD EPYC).", "r²SCAN+rVV10 elastic constants in VASP, 6 runs (99 to 103 atoms): 478 to 1,471 s each on 16 vCPUs (AMD EPYC).", "HSE06 levels in VASP, 4 runs (101 to 103 atoms): 94 to 512 s each on 16 vCPUs (AMD EPYC, Intel Xeon).", "r²SCAN optical spectrum in VASP, 4 runs (101 to 103 atoms): 313 to 686 s each on 16 vCPUs (AMD EPYC, Intel Xeon).", "r²SCAN response to a field in VASP, with no result: 245 s on 16 vCPUs (AMD EPYC)."]}